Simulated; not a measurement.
{"formula": "WNiP", "space_group": "P-62m", "property": "vacancy", "of": {"defect": "W vacancy", "charge": 0}, "method": {"name": "r²SCAN supercell, relaxed in a fixed cell", "program": "dft", "known_error": "In 25 pure metals the vacancy's energy was 0.3 eV from the measured one on average and up to 1.1 eV off; no alloy or metallic compound was checked, and of magnetic compounds only two oxides, whose O vacancies were 0.3 and 0.9 eV too high."}, "notes": ["It is in a supercell of 54 atoms that repeats every 9.5 Å.", "The values leave out spin–orbit coupling."], "caution": "The crystal's structure or ground state is in some doubt; see the notes after the results.", "structure": {"cell": {"a": 5.79, "c": 3.769}, "sites": [["W", "3f", 0.4144, 0, 0], ["Ni", "3g", 0.7473, 0, 0.5], ["P", "1a", 0, 0, 0], ["P", "2d", "1/3", "2/3", 0.5]], "relaxed_in": "r²SCAN", "starting_structure": "a calculated one from the Materials Project"}, "values": {"formation_energy_with_its_atom_put_in_its_element_eV": -0.73, "the_same_with_no_atom_moved_eV": -0.51, "element_as": "bcc W (space group Im-3m)", "change_of_net_moment_muB": 0.0}, "ground_state": {"method": "r²SCAN", "program": "dft", "energy_above_hull_meV_per_atom": 52, "magnetic_order": "none"}, "notes_on_the_results": {"notes": ["Since its energy is below zero, the perfect crystal would give up some W to the element.", "Relaxing moves the nearest atoms: 5 P by 0.06 Å inwards; 6 Ni by 0.01 Å inwards.", "A learned potential (PET-OMat) gave DFT its first guess, and found no other low minimum by pushing the atoms around this vacancy.", "The remaining notes are on the crystal's structure and ground state.", "Learned potentials relaxed some other structures of this formula and put them higher, and DFT didn't calculate them, so one may still be lower."]}, "run_times": {"this_property": ["The learned potential PET-OMat, relaxations of a supercell with a vacancy (53 atoms, 1 defect position): 31 s on 16 vCPUs (AMD EPYC).", "r²SCAN relaxation in a fixed cell, 2 runs (3×3×3 k-mesh): 34 s (53 atoms, 5 steps) and 40 s (54 atoms, 4 steps) on 16 vCPUs (AMD EPYC).", "r²SCAN single point, 4 runs (53 atoms): from 26 s (3×3×3 k-mesh) to 2.3 min (6×6×6 k-mesh) on 16 vCPUs (AMD EPYC), summing to 4.8 min.", "r²SCAN single point, 2 runs (9 atoms): 9 s (162 k-points) and 32 s (1,296 k-points) on 4 vCPUs (AMD EPYC).", "Together these used 1.8 vCPU-hours.", "Its runs, timed or not, include those on the perfect crystal, but not any shared ones behind its element's energy."]}}